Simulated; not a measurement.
{"formula": "LuMnO3", "space_group": "Pnma", "property": "magnetic ordering temperature, exchange couplings and magnons", "method": {"name": "r²SCAN+U (U = 1.7 eV on Mn) fit to collinear orders' energies, with a classical Monte Carlo", "program": "The DFT code and UppASD 6.0.2", "known_error": "On oxides and fluorides with a U it was mostly too low, and came within a quarter of the measured ordering temperature for 7 of 9 in our first test but only 1 of 11 in a second, where it gave 0.1 to 2 times the measured one, and it was far too high for a ferromagnetic iodide."}, "notes": ["The couplings are from the energies of collinear orders, with the relaxed crystal held. 20 runs were made, in cells of up to 40 atoms. The k-meshes have 48 to 96 points.", "The Curie–Weiss temperature is much rougher than an ordering temperature, and can have the wrong sign where couplings compete.", "A coupling's neighbours are the number of such pairs that an atom of its first site has, on average.", "With the same couplings, quantum spins S would have mean-field and Curie–Weiss temperatures (S + 1)/S times as large as these classical ones.", "With a U the couplings and magnons may still be too strong. Classical spins order too low, which can hide that in the temperature.", "The remaining notes are on the crystal's structure and ground state.", "A real form can lie above another if it is made at high pressure or temperature. DFT can also misrank two forms, as r²SCAN puts rutile above anatase, and hcp Co above bcc.", "In our tests on oxides, the gap in r²SCAN with a U missed measured ones by 0.5 eV on average, and was about as often too wide as too narrow.", "r²SCAN+U can choose the wrong magnetic order, or give one to a crystal that really has none."], "caution": "Some of these results are doubtful; see the notes after them.", "values": {"curie_temperature_K": 89, "mean_field_temperature_K": 140, "curie_weiss_temperature_K": 140, "model_keeps_the_order": true, "magnon_bandwidth_meV": 38, "spin_wave_stiffness_meV_Å2": 32, "exchange_stiffness_pJ_per_m": 0.94, "mean_spins_with_what_they_induce_μB": {"Mn": 4.0}, "chief_couplings": [{"pair": "Mn–Mn", "distance_Å": 3.66, "neighbours": 2, "J_meV": 2.3}, {"pair": "Mn–Mn", "distance_Å": 3.89, "neighbours": 4, "J_meV": 8.3}, {"pair": "Mn–Mn", "distance_Å": 5.34, "neighbours": 4, "J_meV": -0.44}]}, "structure": {"cell": {"a": 5.775, "b": 7.327, "c": 5.205}, "sites": [["Lu", "4c", 0.0849, 0.25, 0.4808], ["Mn", "4a", 0, 0, 0], ["O", "4c", 0.4536, 0.25, 0.6252], ["O", "8d", 0.1707, 0.5586, 0.6974]], "relaxed_in": "r²SCAN+U (U = 1.7 eV on Mn)", "starting_structure": "a calculated one from the Materials Project"}, "measured": ["The measured magnetic order is antiferromagnetic, in a noncollinear E-type pattern, by neutron diffraction, at low temperature (Mukherjee et al., Physical Review B, 2017).", "The measured Néel temperature is 39 K, by neutron diffraction (Mukherjee et al., Physical Review B, 2017).", "A real order can be non-collinear, or repeat over a longer distance than any of the few arrangements that are calculated."], "ground_state": {"method": "r²SCAN+U", "program": "dft", "energy_above_hull_meV_per_atom": 34, "magnetic_order": "ferromagnetic"}, "notes_on_the_results": {"notes": ["They are fitted to E = −Σ J e·e over pairs of unit vectors, so a positive J favours parallel spins. There are 7 couplings, out to 6.4 Å, which take in those of longer bonds. Of the couplings, 4 are too small to tell from none, and taken as none. The fit misses the energies by 1.2 meV per spin, where those energies span 39 meV per spin. So large a misfit could hide weak couplings that matter, so the results are rough.", "All of one atom's couplings add up to: Mn +36.2 meV.", "In the model this order is stable against every small turn, so no spiral, canting or other order lies lower.", "The magnons are from linear spin-wave theory without anisotropy. Their stiffness is the geometric mean of three principal values that run from 9.6 to 66 meV Å².", "The remaining notes are on the crystal's structure and ground state.", "The crystal lies 34 meV per atom above another structure of this formula, a measured one (COD 2200582) in space group P6_3cm.", "The gap depends on the magnetic order: on the k-points of the final runs in r²SCAN+U, an order with opposed spins at +4.3 meV per Mn has a gap about 0.8 eV wider than the given order's."]}, "run_times": {"this_property": ["r²SCAN+U single point, 19 runs (spin-polarised): from 15 s (20 atoms, 96 k-points) to 51 s (40 atoms, 54 k-points) on 16 vCPUs (AMD EPYC), summing to 9.8 min.", "r²SCAN+U single point (20 atoms, 96 k-points, spin-polarised): 33 s on 4 vCPUs (AMD EPYC).", "UppASD, classical Heisenberg Monte Carlo temperature scan with the model's ground state and spin waves (4 spins and 20 couplings per cell, supercells of some thousands of spins): 23 s on 16 vCPUs (AMD EPYC).", "Together these used 2.8 vCPU-hours."]}}